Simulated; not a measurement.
{"material": "amorphous Ti₅₉La₄₁ oxide", "family": "optical oxide films and glasses", "design": {"base": "Ti", "second": "La", "second_percent": 41, "third": null, "third_percent": 0, "fourth": null, "fourth_percent": 0}, "nominal_atomic_percent": {"La": 14.67, "O": 64.22, "Ti": 21.11}, "method": "One cell of this glass, which learned potentials quenched from the melt and DFT then relaxed. One cell's values scatter about the glass's. Springs kept the hot anions from pairing. So fast a quench leaves more disorder than a real glass has, and the composition may really crystallise or unmix. VASP then calculated the cells in r²SCAN+rVV10 at one k-point, without spin. A learned potential proposes how the ions follow a strain or a field, and directions in which it slides are pinned. That can leave one cell's modulus a fifth too high. The moduli are Voigt's averages, an upper bound. Neighbours are counted within 1.32 times the cation's usual distance to its three nearest anions, and their means are over the cations. The mean bond length averages each kind of bond's median. The formation energy is from the elements' crystals and molecules, with no correction. The electrons' responses are plain r²SCAN's. The spectrum is of independent electrons on a finer mesh, with the empty bands raised by HSE06's shift. Tauc's line is fitted where α is 30,000 to 200,000 per cm, and no gap is given where it ends well below the cells' lowest transitions. The index is at 633 nm, from ε∞ in a finite field, with that spectrum's dispersion.", "check_against_measurements": {"summary": "Against measurements on dense films and bulk glasses of oxides and oxynitrides, this method's mean error, and its root-mean-square error in a change, were: density 1% low and 5% (45 cases); Young's modulus 18% low and 21% (29 cases); index 1% high and 3% (34 cases); dielectric constant κ 3% low and 37% (76 cases); Tauc gap 13% low and 23% (31 cases, and 1 with no value). Over amorphous materials of all sorts, they were 1% high and 2% for 50 bond lengths, and 1% high and 13% for 53 coordination numbers. No formation energy or thermal conductivity was compared.", "properties": {"density": {"bar": "met", "least_change_taken_as_resolved": "12%"}, "Young's modulus": {"bar": "missed, with an error in a change of 21% (23% among films), against a bar of 11% and 64% for predicting no change", "least_change_taken_as_resolved": "26%"}, "refractive index": {"bar": "missed, with an error in a change of 4.1% among films, against a bar of 3.5% and 19% for predicting no change", "least_change_taken_as_resolved": "7%"}, "dielectric constant κ": {"bar": "missed, with an error in a change of 37% (45% among films), against a bar of 15% and 90% for predicting no change", "least_change_taken_as_resolved": "57%"}, "Tauc gap": {"bar": "missed, with an error in a change of 23%, against a bar of 9% and 39% for predicting no change", "least_change_taken_as_resolved": "26%"}, "mean bond length": {"bar": "missed, with an error in a change of 2.7% among films, against a bar of 2% and 22% for predicting no change", "least_change_taken_as_resolved": "4%"}, "mean coordination number": {"bar": "missed, with an error in a change of 13% (15% among films), against a bar of 10% and 69% for predicting no change", "least_change_taken_as_resolved": "17%"}}}, "known_limit": "In the comparison with measurements, five of nine films with much La or Zr had a calculated κ of 1.6 to 1.8 times the measured one, though two of LaLuO₃ had a third too little. So a rise in κ that comes from adding either may not be real.", "atoms_in_the_cell": {"La": 16, "O": 66, "Ti": 21}, "density_g_per_cm3": 5.087, "youngs_modulus_gpa": 99.922, "mean_coordination": 6.351, "mean_bond_length_angstrom": 2.224, "formation_energy_ev_per_atom": -3.569, "static_dielectric_constant": 23.692, "refractive_index": 2.182, "tauc_gap_ev": 4.441, "bulk_modulus_gpa": 98.469, "shear_modulus_gpa": 37.54, "electronic_dielectric_constant": 4.558, "hse06_gap_between_levels_at_gamma_ev": 4.533, "failures": [], "structure_from_the_learned_potential": {"cubic_cell_side_angstrom": 11.195, "positions_angstrom": {"La": [[3.691, 2.2, 0.984], [5.236, 1.844, 5.244], [10.027, 2.597, 11.093], [7.997, 7.044, 6.399], [4.468, 8.925, 6.473], [1.252, 6.763, 7.558], [6.667, 3.488, 9.354], [4.091, 5.896, 9.55], [6.736, 10.935, 0.911], [10.023, 6.083, 2.733], [3.769, 9.453, 10.525], [10.793, 10.145, 2.408], [10.035, 3.868, 7.072], [10.159, 9.563, 8.628], [1.644, 0.418, 6.735], [2.525, 7.165, 3.34]], "O": [[6.029, 4.498, 4.807], [4.408, 2.747, 3.331], [4.438, 8.834, 3.983], [1.33, 6.652, 1.287], [8.284, 4.422, 2.594], [0.679, 9.161, 7.216], [6.07, 5.576, 10.685], [5.476, 4.842, 7.8], [3.159, 4.897, 2.275], [1.222, 9.5, 10.965], [10.899, 0.388, 0.505], [5.74, 10.756, 9.784], [8.721, 2.335, 8.791], [5.914, 4.381, 1.85], [10.155, 6.357, 7.393], [10.878, 4.511, 1.006], [5.308, 8.249, 9.063], [7.949, 3.81, 0.174], [10.929, 7.415, 9.6], [1.817, 2.399, 5.065], [9.696, 1.108, 6.479], [8.095, 2.983, 5.929], [8.205, 10.828, 8.475], [1.445, 2.763, 2.131], [10.752, 8.096, 3.785], [10.361, 8.155, 0.956], [10.267, 2.596, 4.107], [7.487, 7.055, 1.957], [9.411, 9.075, 6.12], [8.699, 6.368, 11.049], [8.292, 7.806, 8.631], [4.943, 6.534, 3.137], [6.198, 1.589, 7.794], [3.633, 1.985, 7.086], [0.869, 4.74, 6.103], [8.27, 5.041, 8.427], [2.926, 0.305, 11.052], [0.586, 10.505, 4.777], [7.283, 0.455, 5.704], [2.382, 4.449, 10.893], [0.509, 0.094, 8.903], [3.666, 6.815, 7.245], [5.764, 7.004, 5.803], [2.157, 9.533, 2.62], [3.534, 10.696, 8.192], [9.09, 10.977, 4.078], [3.537, 4.616, 5.345], [2.572, 4.614, 8.184], [11.013, 4.44, 9.317], [7.375, 2.253, 3.659], [2.405, 7.431, 9.953], [0.8, 4.997, 3.389], [7.775, 9.225, 10.605], [8.436, 9.62, 1.874], [5.42, 8.826, 1.388], [4.554, 0.157, 2.289], [1.144, 2.202, 10.463], [1.046, 2.633, 7.696], [4.387, 2.397, 9.752], [8.507, 1.468, 1.346], [1.718, 7.79, 5.378], [7.178, 8.773, 4.252], [6.019, 1.972, 0.799], [3.634, 11.085, 5.127], [6.732, 9.331, 6.977], [8.934, 5.392, 4.958]], "Ti": [[8.935, 1.468, 4.782], [8.087, 1.13, 7.548], [1.402, 3.619, 9.319], [5.925, 8.0, 2.902], [1.118, 0.286, 10.578], [2.239, 3.673, 6.466], [9.265, 6.338, 9.189], [7.348, 2.768, 1.781], [8.524, 8.231, 0.748], [7.997, 9.97, 5.285], [6.75, 9.353, 8.932], [0.164, 8.908, 5.362], [0.837, 7.75, 11.018], [7.229, 5.45, 0.813], [4.792, 5.604, 6.34], [4.691, 4.531, 3.198], [1.456, 4.701, 1.299], [3.579, 10.359, 3.404], [4.513, 1.115, 8.511], [0.805, 3.197, 3.759], [7.754, 4.098, 4.416]]}}, "structure_relaxed_by_dft": {"cubic_cell_side_angstrom": 11.182, "positions_angstrom": {"La": [[3.69, 2.209, 0.962], [5.222, 1.83, 5.238], [10.043, 2.614, 11.064], [7.965, 7.051, 6.376], [4.413, 8.905, 6.453], [1.241, 6.752, 7.582], [6.65, 3.458, 9.374], [4.108, 5.908, 9.53], [6.722, 10.934, 0.878], [10.028, 6.065, 2.705], [3.759, 9.429, 10.568], [10.792, 10.111, 2.409], [10.028, 3.868, 7.082], [10.154, 9.564, 8.665], [1.624, 0.433, 6.741], [2.476, 7.155, 3.369]], "O": [[6.017, 4.486, 4.815], [4.375, 2.742, 3.327], [4.423, 8.836, 3.952], [1.312, 6.654, 1.3], [8.301, 4.399, 2.571], [0.669, 9.153, 7.239], [6.014, 5.49, 10.731], [5.517, 4.867, 7.792], [3.147, 4.895, 2.268], [1.126, 9.506, 10.903], [10.953, 0.459, 0.602], [5.713, 10.741, 9.757], [8.72, 2.32, 8.806], [5.927, 4.36, 1.91], [10.112, 6.361, 7.399], [10.885, 4.5, 1.005], [5.274, 8.217, 9.104], [7.962, 3.809, 0.178], [10.887, 7.383, 9.615], [1.789, 2.407, 5.057], [9.703, 1.13, 6.469], [8.101, 2.99, 5.9], [8.195, 10.796, 8.449], [1.482, 2.763, 2.092], [10.873, 8.03, 3.788], [10.321, 8.138, 0.985], [10.265, 2.568, 4.049], [7.471, 7.035, 1.989], [9.397, 9.052, 6.088], [8.641, 6.38, 11.041], [8.229, 7.791, 8.622], [4.898, 6.525, 3.124], [6.2, 1.58, 7.79], [3.643, 1.987, 7.061], [0.877, 4.782, 6.107], [8.27, 5.002, 8.445], [2.918, 0.292, 11.05], [0.607, 10.477, 4.776], [7.288, 0.46, 5.689], [2.416, 4.453, 10.871], [0.43, 0.156, 8.915], [3.662, 6.801, 7.252], [5.728, 6.999, 5.76], [2.159, 9.516, 2.568], [3.493, 10.69, 8.166], [9.106, 10.957, 4.072], [3.536, 4.616, 5.308], [2.618, 4.596, 8.147], [11.067, 4.439, 9.29], [7.383, 2.242, 3.64], [2.389, 7.428, 9.975], [0.814, 4.981, 3.391], [7.779, 9.227, 10.593], [8.394, 9.617, 1.898], [5.398, 8.785, 1.355], [4.582, 0.137, 2.257], [1.186, 2.204, 10.448], [1.053, 2.637, 7.667], [4.357, 2.396, 9.713], [8.494, 1.44, 1.291], [1.814, 7.844, 5.435], [7.148, 8.766, 4.249], [6.024, 2.002, 0.741], [3.641, 11.079, 5.1], [6.668, 9.316, 6.993], [8.898, 5.414, 4.928]], "Ti": [[8.935, 1.472, 4.761], [8.095, 1.128, 7.547], [1.453, 3.601, 9.292], [5.888, 7.986, 2.895], [1.111, 0.293, 10.585], [2.232, 3.688, 6.434], [9.214, 6.342, 9.174], [7.363, 2.75, 1.761], [8.485, 8.228, 0.775], [7.997, 9.966, 5.257], [6.721, 9.315, 8.922], [0.194, 8.887, 5.38], [0.822, 7.736, 11.009], [7.22, 5.429, 0.843], [4.783, 5.598, 6.339], [4.672, 4.527, 3.229], [1.493, 4.708, 1.284], [3.57, 10.356, 3.375], [4.506, 1.098, 8.491], [0.816, 3.181, 3.713], [7.739, 4.1, 4.4]]}}, "run_times": ["melt and quench on the learned potential PET-MAD-S 1.6 (with VASP's single points, to correct its pressure), 6 runs (98 to 103 atoms): 8,671 to 10,478 s each on 4 vCPUs (AMD EPYC).", "r²SCAN+rVV10 relaxation in VASP, 6 runs (98 to 103 atoms): 688 to 1,503 s each on 16 vCPUs (AMD EPYC, Intel Xeon).", "r²SCAN response to a field in VASP, 4 runs (98 to 103 atoms): 2,038 to 6,709 s each on 16 vCPUs (AMD EPYC).", "r²SCAN+rVV10 force constants in VASP, 4 runs (98 to 103 atoms): 1,049 to 1,714 s each on 16 vCPUs (AMD EPYC).", "r²SCAN+rVV10 elastic constants in VASP, 6 runs (98 to 103 atoms): 1,555 to 5,284 s each on 16 vCPUs (AMD EPYC, Intel Xeon).", "HSE06 levels in VASP, 4 runs (98 to 103 atoms): 459 to 934 s each on 16 vCPUs (AMD EPYC).", "r²SCAN optical spectrum in VASP, 4 runs (98 to 103 atoms): 831 to 1,784 s each on 16 vCPUs (AMD EPYC, Intel Xeon)."]}